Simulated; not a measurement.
{"material": "amorphous Zr₅₀Ti₃₆Bi₁₄ oxide", "nominal_atomic_percent": {"Bi": 4.78, "O": 65.87, "Ti": 12.29, "Zr": 17.06}, "how_its_cells_were_made": "The learned potential PET-MAD-S 1.6 cooled 6 melts of about 99 atoms (starting temperature 3800 to 4300 K) at 84 to 94 K/ps, with its pressure corrected to DFT's, to 45% of their starting temperature, and then to 300 K in a few ps. VASP, in r²SCAN+rVV10 without spin, then relaxed each glass's atoms and volume at 0 K. Springs kept the hot anions from pairing. So fast a quench leaves more disorder than a real glass has, and the composition may really crystallise or unmix.", "cell": "Number 3 of 6. One cell's values scatter about the glass's.", "atoms_in_the_cell": {"Bi": 4, "O": 66, "Ti": 13, "Zr": 17}, "structure": {"method": "A learned potential's quench, last relaxed in r²SCAN+rVV10 by our DFT code.", "cubic_cell_side_angstrom": 10.773, "positions_angstrom": {"Bi": [[6.27, 5.02, 7.19], [3.66, 4.54, 1.32], [10.72, 4.47, 2.99], [1.29, 8.03, 6.65]], "O": [[7.57, 6.91, 6.5], [7.11, 6.23, 9.13], [2.2, 5.39, 3.04], [8.9, 9.92, 0.23], [5.32, 6.52, 0.35], [0.71, 2.78, 3.9], [10.37, 3.29, 6.19], [2.03, 6.35, 0.48], [5.49, 1.38, 4.32], [5.07, 10.01, 6.26], [6.69, 8.65, 1.37], [4.96, 6.91, 5.68], [0.06, 7.0, 3.86], [2.17, 6.1, 6.1], [10.36, 5.44, 9.49], [9.26, 0.49, 8.39], [5.77, 3.74, 0.59], [3.99, 4.41, 6.15], [10.33, 0.64, 5.33], [10.2, 2.82, 9.03], [9.05, 4.92, 4.43], [2.59, 9.56, 7.97], [3.54, 0.28, 2.73], [8.97, 9.04, 2.67], [3.4, 8.36, 1.73], [7.13, 8.65, 9.51], [1.25, 8.83, 10.29], [7.87, 1.41, 6.52], [4.64, 9.03, 9.99], [6.21, 3.39, 8.7], [10.05, 6.37, 6.89], [3.43, 1.04, 8.97], [2.78, 7.72, 4.15], [4.84, 6.19, 2.9], [1.67, 6.86, 8.51], [8.12, 2.39, 3.48], [1.33, 9.39, 2.85], [5.12, 0.63, 0.4], [7.94, 6.04, 1.09], [2.41, 10.14, 5.23], [7.32, 10.28, 4.73], [4.27, 3.45, 3.35], [6.43, 3.63, 5.44], [9.73, 8.96, 5.36], [3.44, 3.66, 9.11], [8.4, 4.08, 7.39], [10.0, 0.69, 2.39], [3.6, 2.44, 0.83], [9.7, 7.85, 9.81], [8.23, 3.95, 10.11], [1.12, 0.59, 10.06], [1.43, 1.41, 7.32], [5.26, 8.96, 3.56], [7.65, 9.36, 7.06], [10.6, 7.16, 1.26], [10.18, 9.14, 7.78], [8.05, 1.52, 0.01], [1.26, 4.12, 7.87], [4.5, 6.5, 8.43], [4.9, 1.74, 6.75], [6.43, 0.87, 8.98], [9.57, 3.3, 1.46], [1.14, 3.56, 0.06], [2.81, 2.01, 5.34], [7.44, 7.69, 4.05], [6.98, 0.41, 2.09]], "Ti": [[5.05, 7.7, 1.98], [10.24, 4.64, 7.63], [9.12, 10.41, 6.67], [3.11, 9.54, 3.66], [5.5, 7.46, 9.6], [6.19, 0.67, 5.88], [0.77, 6.96, 10.15], [0.81, 2.06, 5.57], [6.98, 5.06, 10.72], [7.15, 9.56, 3.05], [8.64, 1.7, 1.88], [4.46, 2.85, 5.12], [10.16, 3.88, 10.51]], "Zr": [[4.92, 2.3, 9.81], [2.88, 9.99, 9.89], [6.87, 10.5, 10.61], [8.03, 2.26, 8.78], [1.58, 7.29, 2.37], [3.23, 0.46, 6.83], [6.25, 8.34, 5.57], [9.15, 6.92, 4.9], [8.75, 7.89, 0.9], [8.43, 7.76, 8.18], [3.59, 5.89, 4.6], [8.34, 3.14, 5.27], [10.44, 10.04, 3.7], [10.37, 10.07, 9.68], [4.87, 1.55, 2.24], [1.67, 2.42, 9.19], [2.93, 5.28, 7.82]]}}, "density": {"method": "The volume that VASP's r²SCAN+rVV10 gave after the learned potential's quench.", "known_error": "It was 4% from the measured density (root mean square) in 45 oxide glasses and dense films.", "g_per_cm3": 5.4}, "thermal_conductivity": {"method": "Calculated by the harmonic theory of Allen and Feldman, in r²SCAN+rVV10 without spin, by our plane-wave PAW DFT code. That relaxed the cell's atoms again at its volume, to 0.003 eV/Å, and found its force constants by perturbation theory, at 500 eV and Γ. They were interpolated to 4×4×4 wavevectors, with the long-ranged forces of the Born charges. A mode's diffusivity sums its couplings to the others by the heat flux, and we gave that sum's delta function a Gaussian's standard deviation of 1.1 meV, which is four spacings of the lower half of the modes. The modes have Bose–Einstein statistics, and the structure is frozen at every temperature. Anharmonicity, the long free paths of sound waves, any electrons' heat and a film's interfaces are left out.", "known_error": "It usually reads low, and it failed its check on films. For about 55 bulk oxide glasses at room temperature, it gave a median 0.8 of the measured value, and 0.65 to 1.1 for eight in ten. About a quarter of those were measured as diffusivities, which we multiplied by our own heat capacities. For 19 oxide and nitride films the median was 0.8 too, but that range was 0.5 to 1.6, and it predicted the changes between one laboratory's films no better than assuming none. In–Zn and In–Ga–Zn oxides read 0.45 to 0.75, and no oxide of Hf or Zr could be checked. Other temperatures are nearly unchecked, and the cold values can be much lower still, as Si₃N₄'s was at 100 K.", "at_300_k_w_per_m_k": 0.944, "along_x_y_and_z_at_300_k_w_per_m_k": [0.94, 0.963, 0.929], "by_temperature_w_per_m_k": {"100 K": 0.424, "150 K": 0.622, "200 K": 0.768, "250 K": 0.871, "300 K": 0.944, "400 K": 1.04, "500 K": 1.09, "600 K": 1.12}}, "dielectric_response": {"method": "Perturbation theory in r²SCAN+rVV10 by our DFT code, on a shifted 2×2×2 mesh, with the ions' part from the harmonic modes at Γ. One soft mode can dominate that part in a cell.", "known_error": "These weren't themselves checked against measurements. In 356 oxide cells both constants were a median 2% above those of a method in VASP, whose static constant erred by about 25% against measured oxides. That one was 1.6 to 1.8 times too high for five of nine films with much La or Zr, and only 0.4 to 0.6 of the four highest measured constants, those of Nb₂O₅, SrTa₂O₆, LaLuO₃ and a bismuth borate.", "electronic_dielectric_constant": 5.15, "static_dielectric_constant": 27.8, "mean_born_charges_e": {"Bi": 4.73, "O": -2.65, "Ti": 5.03, "Zr": 5.34}}, "run_times": ["r²SCAN+rVV10 relaxation, perturbation theory with a field and Allen–Feldman sums in our DFT code (100 atoms): 664 s on 16 vCPUs (AMD EPYC)."]}